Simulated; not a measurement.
{"property": "adsorption energy", "adsorbate": "CH4", "adsorbate_name": "methane", "adsorbate_formula": "CH4", "surface": "α-quartz SiO₂(0001) with 9.7 geminal silanols per nm²", "series": ["Adsorption of the hydrides of C, N, O and F on α-quartz SiO₂(0001) with 9.7 geminal silanols per nm², changing the element", "Adsorption of the fluoromethanes on α-quartz SiO₂(0001) with 9.7 geminal silanols per nm², changing the number of F", "Adsorption of CHx on α-quartz SiO₂(0001) with 9.7 geminal silanols per nm², changing the number of H", "Adsorption of compounds of C on α-quartz SiO₂(0001) with 9.7 geminal silanols per nm², changing the ligands", "Adsorption of the compounds MH4 on α-quartz SiO₂(0001) with 9.7 geminal silanols per nm², changing the central atom M", "Adsorption of CH4 on hydroxylated SiO₂, changing its form and face", "Adsorption of CH4 on α-quartz SiO₂(0001), changing how the surface is ended"], "definition": "The energy of the slab with one adsorbate, less those of the relaxed clean slab and the free adsorbate, so that a negative one means binding. It has no zero-point, thermal or spin–orbit term.", "method": "Plane-wave PAW DFT in our DFT code, with a dipole correction and Gaussian smearing of 0.01 eV, extrapolated to none. r²SCAN+rVV10 relaxed the slabs at a cutoff of 570 eV with the Γ point. rev-vdW-DF2, RPBE-D3, HSE06-D3 and ωB97M-V are self-consistent single points on those structures, at 510 eV (570 for ωB97M-V). D3 is the dftd3 library's, with zero damping for RPBE and Becke–Johnson damping for HSE06. VASP 6.6.1 repeated the main single points at 600 eV, from two starts of the spins and with a free moment. The free adsorbate is in a box, at Γ. Our DFT code's cutoffs are the middle of a smooth edge, and its single points have its search for lower electronic states. The slab's runs have no spin, and that with the adsorbate was tested for a magnetic state.", "slab": "The slab was cut from the bulk crystal, with five planes of Si. Its lowest layers are held at the bulk's places, and their cut bonds are capped with OH. Its top was annealed with the learned potential PET-MAD-S 1.6, and r²SCAN+rVV10 then chose among several forms. Its cell has 35 Si, 84 O and 28 H, and one adsorbate on one side, which is 0.70 per nm².", "search": "The learned potential PET-MAD with D3 proposed poses from 80 starts and 48 further moves. DFT took a few steps in 10 trials, and went on to relax 4. The search was for the whole molecule, and didn't look for its reactions, whose products may lie much lower. Starts were put in contact, so a barrier may lie between the gas and a structure here.", "known_errors": "Against 14 measured energies of small molecules on hydroxylated silica, r²SCAN+rVV10 failed our check. It missed them by 0.51 eV on average (95% of their mean), mostly binding too strongly, and changes between like cases by 0.30 eV (326%). The other methods' errors in the energies were 83% in rev-vdW-DF2, 78% in RPBE-D3, 101% in HSE06-D3 and 93% in ωB97M-V. All but one of those cases set a powder against the best site of a small patch of glass, which has deep hollows and strained Si. They leave out additions across a Si–O bond, by a rule made after the first results. On quartz, the one crystal, r²SCAN+rVV10's error was 5%. In 76 adsorptions of molecules on silicon and, less often, its oxide and nitride, mostly weak ones, the mean differences from our values corrected to CCSD(T) were 8% (0.05 eV) for r²SCAN+rVV10, 10% for rev-vdW-DF2, 12% for ωB97M-V, 15% for RPBE-D3 and 17% for HSE06-D3. In 70 random cases, two searches that were at least as thorough as this one differed by over 0.05 eV in five (by up to 1.2 eV, or about 50%), and in a sixth only one of them found a minimum with the molecule whole. So a lower structure is missed in a few per cent or more. In 25 cases, 1.3 to 2 times the area moved the energy by 0.02 eV on average (1%), and 0.19 at most. In 27 cases on nine crystalline faces, a slab half as thick again moved it by 0.01 eV on average (1%) and 0.08 at most, but on rutile TiO₂(110) the thickness moved it by up to 0.3 eV (12%).", "adsorption_energy_eV": {"r²SCAN+rVV10": -0.16, "rev-vdW-DF2": -0.11, "RPBE-D3": -0.14, "HSE06-D3": -0.13, "ωB97M-V": -0.15, "r²SCAN+rVV10 in VASP": -0.16}, "agreement": "The 5 functionals agree on the sign. They span 0.05 eV, or 31% of r²SCAN+rVV10's value.", "in_r²SCAN+rVV10": {"geometry": {"about": "A bond here is a distance within 0.4 Å of the sum of two covalent radii, or 0.3 Å with H.", "binding": "No atom of it is within bonding distance of the surface, and it has no ordinary hydrogen bond.", "pair_that_comes_nearest_to_a_bond_ang": {"adsorbate H to surface Si": 3.06}, "height_of_its_lowest_C_over_the_outermost_O_ang": 2.2, "its_most_changed_bonds_free_and_adsorbed_ang": {"C–H": [[1.087, 1.088], [1.087, 1.088], [1.088, 1.089], [1.088, 1.088]]}, "largest_move_in_the_slab_but_for_H_ang": {"O": 0.02}, "shortest_distance_to_its_periodic_images_ang": 11.23}, "parts_of_the_energy_eV": {"straining_the_slab": 0.0, "straining_the_adsorbate": 0.0, "joining_the_two_in_those_shapes": -0.16}, "rVV10's_term_within_the_whole_eV": -0.1, "bader_charges_e": {"net_on_the_adsorbate's_atoms": 0.0}, "dipole_of_the_free_adsorbate_debye": 0.0, "shift_of_the_vacuum_level_on_adsorption_eV": -0.05, "vibrations": {"about": "Harmonic and unscaled. The slab is fixed. Modes against the surface are rough, and those under 100 cm⁻¹ aren't listed.", "free_per_cm": [3151, 3149, 3149, 3031, 1561, 1561, 1326, 1325, 1325], "adsorbed_per_cm": [3151, 3148, 3145, 3027, 1557, 1553, 1324, 1322, 1318, 179, 114], "change_of_zero_point_energy_on_adsorption_eV": 0.03}, "structure": {"about": "In Å, from the slab's nearest atom, with z along the outward normal.", "cell_ang": [[12.878, 0.0, 0.0], [-6.439, 11.153, 0.0], [0.0, 0.0, 26.0]], "adsorbate": ["C -2.21 0.25 2.17", "H -1.18 0.37 2.49", "H -2.28 0.42 1.09", "H -2.84 0.98 2.68", "H -2.56 -0.75 2.39"], "nearest_atoms_of_the_slab": ["H 0.00 0.00 0.00", "H -2.20 2.81 0.11", "O -2.78 -0.18 -1.41", "H -1.29 -1.96 0.11", "H -4.61 1.58 -0.01", "O -4.96 -0.18 0.08", "O -1.25 3.01 0.10", "O 0.41 0.86 -0.21", "Si -4.03 -1.08 -0.92", "O -4.20 2.45 -0.20", "O -0.34 -1.77 0.10", "O -3.29 -2.33 -0.21", "Si -0.34 2.11 -0.91", "H -3.70 -3.20 -0.02", "O -1.25 1.75 -2.20", "Si -2.32 0.66 -2.71", "H -5.91 -0.38 0.07"]}}, "orbital_levels_from_the_vacuum_eV": {"about": "A thin slab's edges differ from a thick crystal's, and may be those of either face. An empty level within 1.2 eV of the vacuum is left out.", "r²SCAN+rVV10": {"clean_slab_over_the_whole_zone": {"highest_filled": -8.37, "lowest_empty": -1.91}, "free_adsorbate": {"highest_filled": -9.78}, "with_the_adsorbate_on_the_mesh": {"highest_filled": -8.33, "lowest_empty": -1.86, "shares_of_those_on_the_adsorbate": [0.0, 0.01]}}, "HSE06": {"clean_slab_over_the_whole_zone": {"highest_filled": -9.29, "lowest_empty": -1.64}, "free_adsorbate": {"highest_filled": -10.58}, "with_the_adsorbate_on_the_mesh": {"highest_filled": -9.25, "lowest_empty": -1.59, "shares_of_those_on_the_adsorbate": [0.0, 0.01]}}}, "runs_below": "They are those on the slab with its adsorbate, and any that ran out of memory. The references' had like inputs, and are left out with their warnings. The first steps were stopped after six on purpose, which our DFT code can call a failure.", "run_times": ["search for poses with the learned potential PET-MAD-S 1.6.0 and D3 (152 atoms): 1,854 s on 16 vCPUs (AMD EPYC).", "r²SCAN+rVV10 first steps from several poses in our DFT code, 3 runs (152 atoms): 159 to 350 s each on 8 vCPUs (AMD EPYC, Intel Xeon).", "r²SCAN+rVV10 relaxation in our DFT code, 4 runs (152 atoms): 36 to 257 s each on 8 vCPUs (AMD EPYC).", "r²SCAN+rVV10 forces at displaced structures, for vibrations, in our DFT code (152 atoms): 895 s on 8 vCPUs (AMD EPYC).", "r²SCAN+rVV10 single point in our DFT code, 2 runs (152 atoms): 116 to 189 s each on 8 vCPUs (AMD EPYC).", "rev-vdW-DF2 and RPBE single points in our DFT code (152 atoms): 59 s on 8 vCPUs (AMD EPYC).", "HSE06 single point in our DFT code (152 atoms): 16 s on one H100.", "ωB97M-V single point in our DFT code (152 atoms): 23 s on one H100."]}